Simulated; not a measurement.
{"formula": "BaCa2MgIn4", "space_group": "R-3m", "property": "plasma frequency and Fermi velocity", "method": {"name": "r²SCAN", "program": "The DFT code and BoltzTraP2 26.3.1", "known_error": "In our tests on 28 metals, its plasma frequencies missed the measured ones by 13% in the median and were mostly too high, most of all in the magnets Fe and FeSn, at 1.7 and 2.6 times the measured."}, "notes": ["BoltzTraP2 interpolated the bands from 598 irreducible k-points. The sums over the Fermi surface are at 300 K, without spin–orbit coupling. The plasma frequency is Drude's, unscreened. All electrons are taken to have one mean free path λ, which isn't calculated. Correlations that make electrons heavier are left out."], "values": {"plasma_frequency_eV": 2.45, "rms_fermi_velocity_1e5_m_per_s": 4.65, "resistivity_times_mean_free_path_1e-16_ohm_m2": 41.7, "lowest_plasma_frequency_eV": 1.91, "highest_plasma_frequency_eV": 2.67, "resistivity_times_mean_free_path_along_best_axis_1e-16_ohm_m2": 36.3, "resistivity_times_mean_free_path_along_worst_axis_1e-16_ohm_m2": 59.5}, "structure": {"cell": {"a": 5.269, "c": 31.369}, "sites": [["Ba", "3a", 0, 0, 0], ["Ca", "6c", 0, 0, 0.2258], ["Mg", "3b", 0, 0, 0.5], ["In", "6c", 0, 0, 0.1201], ["In", "6c", 0, 0, 0.4027]], "relaxed_in": "r²SCAN", "starting_structure": "a calculated one from the Alexandria database"}, "ground_state": {"method": "r²SCAN", "program": "dft", "energy_above_hull_meV_per_atom": 103, "magnetic_order": "none"}, "notes_on_the_results": {"notes": ["The plasma frequency is 2.67 eV in the ab plane and 1.91 along c, with a root mean square of 2.45. On their own k-mesh, these sums have 0.33 states per eV and atom at the Fermi level.", "The resistivity times λ is 36.3 × 10⁻¹⁶ Ω m² in the ab plane and 59.5 along c, with a harmonic mean of 41.7."]}, "run_times": {"this_property": ["r²SCAN single point with band energies (8 atoms, 242 k-points, bands at 48 k-points): 11 s on 4 vCPUs (AMD EPYC).", "r²SCAN single point with band energies, 6 runs (8 atoms, 242 k-points): from 7 s (bands at 111 k-points) to 31 s (bands at 598 k-points) on 16 vCPUs, summing to 1.7 min.", "BoltzTraP2, band interpolation and Boltzmann transport, 4 runs (8 atoms, 4 bands): from 4 s (48 irreducible k-points) to 6 s (598 irreducible k-points) on 4 vCPUs (AMD EPYC), summing to 20 s.", "Together these used 29 vCPU-minutes."]}}